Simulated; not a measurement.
{"formula": "Pb3Zn3WO6(PO4)2", "space_group": "P321", "property": "Pockels effect", "method": {"name": "r²SCAN perturbation theory for χ⁽²⁾, the Raman tensors, the Born charges and the vibrations at Γ, in a clamped cell at 0 K and at low optical frequency", "program": "The DFT code, with our own scripts for combining those by Veithen, Gonze and Ghosez's formula", "known_error": "In our tests on ten bulk crystals with gaps over 1.5 eV in r²SCAN, a main entry was typically 16% from the measured one and 0.6 to 1.3 times it, but three or four times off against films of AlN and GaN, and other entries were rougher."}, "notes": ["r is in Voigt's notation, with x along a and z along c. Symmetry gives the entries that aren't listed, and all change sign in the inverted crystal.", "Each largest value is over all polarisations of the light and directions of the field. The field's sense, which isn't given, is the one that makes r positive, and its parts' signs follow that.", "A field E changes the refractive index n by −n³rE/2.", "r²SCAN can make the gap of an oxide of Zn far too narrow and the electrons' response too large, as in our tests it made ZnO's d₃₃ three times what Zu et al. (arXiv:2304.14532) measured.", "The values leave out spin–orbit coupling.", "The remaining notes are on the crystal's structure and ground state.", "In a wide-gap oxide of Ti, V, Nb, Ta, Mo or W, the gap in r²SCAN is typically 0 to 15% below the measured edge of absorption, by our tests.", "With spin–orbit coupling a gap in r²SCAN is usually too narrow, so it needn't be nearer the real one than the gap without."], "values": {"largest_r_pm_per_V": 6.22, "largest_n3r_pm_per_V": 51.2, "largest_n3r_over_the_permittivity_along_the_field_pm_per_V": 2.17, "of_the_largest_r": {"light_polarised": "at θ = 87° from z and φ = 30° from x", "field": "along b", "electrons_part_pm_per_V": 0.74, "ions_part_pm_per_V": 5.48, "clamped_permittivity_along_the_field": 23.6, "vibrations_that_give_most": [{"frequency_cm-1": 33, "part_pm_per_V": 2.23, "kinetic_energy": "81% on Pb"}, {"frequency_cm-1": 136, "part_pm_per_V": 1.31, "kinetic_energy": "54% on O and 37% on Zn"}, {"frequency_cm-1": 80, "part_pm_per_V": 1.26, "kinetic_energy": "33% on Zn, 30% on O, 23% on Pb and 11% on P"}]}, "r_pm_per_V": {"r11": 6.19, "r41": 0.38}, "electrons_parts_pm_per_V": {"r11": 0.74, "r41": 0.0}, "ions_parts_pm_per_V": {"r11": 5.45, "r41": 0.38}, "refractive_indices_for_light_polarised": {"across c": 2.019, "along c": 1.98}}, "structure": {"cell": {"a": 8.413, "c": 5.159}, "sites": [["Pb", "3e", 0.4042, 0, 0], ["Zn", "3f", 0.7481, 0, 0.5], ["W", "1a", 0, 0, 0], ["P", "2d", "1/3", "2/3", 0.5523], ["O", "2d", "1/3", "2/3", 0.2574], ["O", "6g", 0.0901, 0.2145, 0.2143], ["O", "6g", 0.1963, 0.7207, 0.6683]], "relaxed_in": "r²SCAN", "starting_structure": "a measured one from the Crystallography Open Database"}, "ground_state": {"method": "r²SCAN", "program": "dft", "energy_above_hull_meV_per_atom": 0, "magnetic_order": "none"}, "notes_on_the_results": {"notes": ["The electrons' response keeps r²SCAN's own gap, which is about 3.6 eV on its k-mesh, though a mesh can miss the band edges. The cell is clamped, as above its acoustic resonances, so the part that a piezoelectric strain adds is left out.", "The product n³r is largest for about the same light and field as r.", "The ratio of n³r to the clamped permittivity along the field is largest for about the same light and field as r."]}, "run_times": {"this_property": ["r²SCAN DFPT Raman tensors and χ⁽²⁾ with their ground state (23 atoms, 12 k-points, 36-point k-mesh for the density and further k-points of its own for the field's response): 2.6 min on 16 vCPUs (Intel Xeon).", "r²SCAN DFPT Γ-point phonons, permittivity and Born charges with their ground state (23 atoms, 36 k-points, further k-points of its own for the field's response): 60 s on 16 vCPUs (AMD EPYC).", "Together these used 58 vCPU-minutes."]}}